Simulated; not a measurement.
{"formula": "Cu2HgSiTe3S", "space_group": "Cm", "property": "dielectric response", "method": {"name": "r²SCAN perturbation theory for the field, and r²SCAN+rVV10 finite displacements for the vibrations, at 0 K", "program": "dft"}, "notes": ["Our six compounds of Cu had electronic permittivities 15 to 38% too high.", "The indices and the reflectance, at normal incidence, hold well below the gap and above the vibrations, and the polarisability is by Clausius and Mossotti's relation. A single permittivity is a mean over directions, and the single index and the reflectance follow from the mean electronic permittivity. The principal indices are listed lowest first, and the birefringence is their spread.", "Tensors have x along a and y in the plane of a and b, and a Born tensor is that of the atom at its site's listed position, with a row for each direction of the field. An element's sites are numbered in the structure's order.", "The listed frequencies are harmonic, at Γ and transverse, with each degenerate set given once. Stability away from Γ wasn't calculated.", "The static permittivity is for a cell that keeps its shape, so it leaves out any part from a piezoelectric strain.", "The values leave out spin–orbit coupling.", "The remaining notes are on the crystal's structure and ground state.", "r²SCAN+rVV10 puts Cu's and Ag's filled d levels too high, so such a compound's gap is typically 0.6 to 1.1 eV too narrow, and can close."], "caution": "Some of these results are doubtful; see the notes after them.", "structure": {"cell": {"a": 8.411, "b": 8.466, "c": 7.002, "beta": 125.91}, "sites": [["Cu", "4b", 0, 0.2233, 0], ["Hg", "2a", 0.5018, 0, 0.4775], ["Si", "2a", 0.0093, 0, 0.455], ["Te", "2a", 0.6353, 0, 0.1895], ["Te", "4b", 0.1296, 0.2261, 0.7465], ["S", "2a", 0.0992, 0, 0.2227]], "relaxed_in": "r²SCAN+rVV10", "starting_structure": "a calculated one from the Open Quantum Materials Database"}, "values": {"static_permittivity": 16.4, "electronic_permittivity": 12.2, "ionic_permittivity": 4.2, "refractive_index": 3.5, "principal_refractive_indices": [3.312, 3.43, 3.732], "birefringence": 0.42, "reflectance_below_the_gap": 0.308, "electronic_polarisability_Å3_per_formula_unit": 38.0, "static_permittivity_tensor": [[17.9, 0, 0.6], [0, 17.6, 0], [0.6, 0, 13.8]], "electronic_permittivity_tensor": [[11.0, 0, 0.2], [0, 13.9, 0], [0.2, 0, 11.7]], "born_charges_e": [{"site": "Cu", "mean": 0.85, "tensor": [[0.88, -0.18, -0.02], [0.08, 0.96, 0.06], [0.11, 0.14, 0.7]]}, {"site": "Hg", "mean": 2.78, "tensor": [[2.94, 0, -0.13], [0, 3.25, 0], [-0.2, 0, 2.14]]}, {"site": "Si", "mean": 2.44, "tensor": [[2.67, 0, -0.14], [0, 2.29, 0], [0, 0, 2.36]]}, {"site": "Te1", "mean": -1.46, "tensor": [[-2.28, 0, 0.03], [0, -1.03, 0], [0.27, 0, -1.07]]}, {"site": "Te2", "mean": -1.49, "tensor": [[-0.68, -0.09, -0.13], [-0.19, -2.43, 0.09], [-0.19, 0.11, -1.36]]}, {"site": "S", "mean": -2.47, "tensor": [[-3.74, 0, 0.55], [0, -1.57, 0], [0.09, 0, -2.11]]}], "infrared_active_frequencies_cm-1": [29, 40, 53, 67, 89, 91, 118, 128, 129, 148, 149, 157, 157, 161, 171, 208, 242, 277, 330, 347, 453], "permittivity_that_each_adds": [1.12, 0.36, 0.16, 0.08, 0.01, 0.3, 0.43, 0.45, 0.12, 0.1, 0.01, 0.01, 0.01, 0.06, 0.06, 0.11, 0.11, 0.04, 0.21, 0.21, 0.23], "other_optical_frequencies_cm-1": [], "highest_polar_longitudinal_frequency_cm-1": 467}, "ground_state": {"method": "r²SCAN+rVV10", "program": "dft", "energy_above_hull_meV_per_atom": 45, "magnetic_order": "none"}, "notes_on_the_results": {"notes": ["The least direct gap is only 0.36 eV in r²SCAN, whose gaps are usually too narrow, so the electronic permittivity and the figures that follow from it may be too large. In our tests r²SCAN's ε∞ was 7% above measurement in GaAs, but 29% in Cu₂O, whose band edge has d states.", "Of the 4.20 that the ions add to the mean permittivity, 1.12 comes from the vibration at 29 cm⁻¹ (kinetic energy 59% Hg, 26% Te and 13% Cu), 0.45 from that at 128 cm⁻¹ (40% Te, 31% Hg and 28% Cu) and 0.43 from that at 118 cm⁻¹ (44% Te, 36% Cu and 15% Hg). The polar vibrations' mean frequency, weighted by what each adds and taken over inverse squares, is 49 cm⁻¹.", "The lowest optical vibration's kinetic energy is 59% Hg, 26% Te and 13% Cu, and the highest one's 60% Si and 39% S.", "With so narrow a gap the electronic permittivity can be far off."], "on_the_method": {"known_error": "In our tests against measurements, in r²SCAN, electronic permittivities over 5, in transition metals' compounds, were typically 16% too high (12 crystals), and static ones under 20 in those compounds were 13% off (10, mostly measured at room temperature)."}}, "run_times": {"this_property": ["r²SCAN+rVV10 finite-difference Γ-point phonons with their ground state (8 atoms, 200 k-points): 4.8 min on 16 vCPUs (AMD EPYC).", "r²SCAN DFPT permittivity and Born charges with their ground state (8 atoms, 200 k-points, further k-points of its own for the field's response): 2.5 min on 16 vCPUs (AMD EPYC).", "Together these used 2.0 vCPU-hours."]}}